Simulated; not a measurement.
{"formula": "YMnInTe3", "space_group": "P2_1/m", "property": "Bader charges", "method": {"name": "r²SCAN+rVV10, with Bader's analysis of the density", "program": "our DFT code", "known_error": "In our tests on over 100 crystals, our DFT code's and VASP's mean charges of an element differed by 0.01 e in the median, and by about 0.3 e at most, in perchlorates, where our DFT code's match a calculation with all the electrons."}, "notes": ["Sites are numbered by element in the order of the structure's list, and are given only where an element's atoms differ by 0.05 e or more.", "A Bader charge is not an oxidation state: in a salt it's usually smaller, and in an alloy it also counts how the atoms share the space.", "Our own script averages the atoms' charges, and gives any maximum of the density on a bond between two like atoms of a non-metal or metalloid to those atoms.", "The values leave out spin–orbit coupling.", "The remaining notes are on the crystal's structure and ground state.", "Without a U, the gap in r²SCAN+rVV10 of a compound with moments on an open d shell can be several times too narrow.", "r²SCAN+rVV10 can choose the wrong magnetic order, or give one to a crystal that really has none."], "caution": "The crystal's structure or ground state is in some doubt; see the notes after the results.", "structure": {"cell": {"a": 9.341, "b": 4.383, "c": 10.013, "beta": 105.4}, "sites": [["Y", "2e", 0.1683, 0.25, 0.1432], ["Mn", "2e", 0.5778, 0.25, 0.5978], ["In", "2e", 0.6977, 0.25, 0.2142], ["Te", "2e", 0.0525, 0.25, 0.8283], ["Te", "2e", 0.282, 0.25, 0.4725], ["Te", "2e", 0.6048, 0.25, 0.8734]], "relaxed_in": "r²SCAN+rVV10", "starting_structure": "a calculated one from the Open Quantum Materials Database"}, "values": {"mean_charges_e": {"Y": 1.84, "Mn": 0.86, "In": 0.58, "Te": -1.09}, "charges_of_unlike_sites_e": {"Te1": -1.19, "Te2": -0.98, "Te3": -1.11}, "mean_basin_volumes_Å3": {"Y": 16.5, "Mn": 15.4, "In": 30.2, "Te": 44.0}}, "ground_state": {"method": "r²SCAN+rVV10", "program": "our DFT code", "energy_above_hull_meV_per_atom": 33, "magnetic_order": "antiferromagnetic"}, "notes_on_the_results": {"notes": ["The remaining notes are on the crystal's structure and ground state.", "The crystal's relaxation moved far from the starting structure."]}, "run_times": {"this_property": ["Our DFT code, r²SCAN+rVV10 single point with Bader charges (12 atoms, 100 k-points, spin-polarised): 69 s on 16 vCPUs (Intel Xeon)."]}}